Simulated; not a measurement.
{"series": "A free film of monoclinic (P2₁/c) ZrO2 with (111) faces, 2 layers of cations thick, bare", "what_changes": "the strain", "about": "These values are gathered from the members' own records, and the series may have further members that aren't given here. A pair of members is compared in the methods that have both. The methods disagree on it if two put it in opposite orders, each by more than any stated margin, and it's otherwise too close to tell if one is within that margin. Signs are counted likewise. A percentage is null where the mean size is within the margin. Agreement between methods doesn't show that they're right.", "quantities": [{"quantity": "the film's energy over the compound's usual crystal, in meV per cation", "methods_and_checks": ["Single points, in VASP unless another code is named, on r²SCAN+rVV10 structures that the learned potential PET-MAD searched, at 0 K with static nuclei. One-shot HSE06 is HSE06's energy and levels on r²SCAN+rVV10's orbitals, without self-consistency. r²SCAN+rVV10's bare surface energies, as means over Wulff shapes, against 17 measured on oxides, nearly all by calorimetry on powders: 28% off on average (our mark is 25%), and 7 are too large in size; the changes between them are 79% off (mark 50%), and 37 of 49 go the right way. This missed our marks. The measurements disagree too: monoclinic ZrO2 has 3.45 J/m² by its heat of solution (Radha et al., 2009), and 1.93 by that of adsorbing water (Drazin and Castro, 2015). r²SCAN+rVV10's shifts of the outer atoms, against 18 from diffraction on TiO2, Al2O3, MgO and ZnO: 64% off on average (our mark is 40%), and 12 are too large in size; 16 of 18 have the right sign. This missed our marks. A search with twice the effort, from another seed, found a lower form, by over 0.02 J/m², in 0 of 40 bare films that keep their phase. The largest gain was 0.00 J/m², or 0% of their mean surface energy. The records give the forms so found, but a film with no such start may have missed as much."], "members": [{"member": "at its crystal's own lattice", "r²SCAN+rVV10": 1171.8, "r²SCAN": 1012.3, "PBEsol": 969.0, "LDA": 1151.4, "one-shot HSE06": 941.8, "HSE06": 941.3}, {"member": "with its lattice free", "note": "It has left its phase, as it was cut.", "r²SCAN+rVV10": 804.7, "r²SCAN": 695.1, "PBEsol": 633.0, "LDA": 708.1, "one-shot HSE06": 625.3, "HSE06": 623.2}], "agreement": {"margin": 8.0, "all methods": {"on_each_member's_sign": {"agree": 2, "disagree": 0}, "on_each_pair's_order": {"agree": 1, "disagree": 0}}, "r²SCAN against r²SCAN+rVV10": {"on_each_member's_sign": {"agree": 2, "disagree": 0}, "on_each_pair's_order": {"agree": 1, "disagree": 0}, "mean_difference": -135.0, "mean_absolute_difference_as_percent_of_the_mean_size": 13.6, "mean_absolute_difference_in_changes_between_members_as_percent_of_their_mean_size": 13.6}, "PBEsol against r²SCAN+rVV10": {"on_each_member's_sign": {"agree": 2, "disagree": 0}, "on_each_pair's_order": {"agree": 1, "disagree": 0}, "mean_difference": -187.0, "mean_absolute_difference_as_percent_of_the_mean_size": 18.9, "mean_absolute_difference_in_changes_between_members_as_percent_of_their_mean_size": 8.5}, "LDA against r²SCAN+rVV10": {"on_each_member's_sign": {"agree": 2, "disagree": 0}, "on_each_pair's_order": {"agree": 1, "disagree": 0}, "mean_difference": -58.5, "mean_absolute_difference_as_percent_of_the_mean_size": 5.9, "mean_absolute_difference_in_changes_between_members_as_percent_of_their_mean_size": 20.8}, "one-shot HSE06 against r²SCAN+rVV10": {"on_each_member's_sign": {"agree": 2, "disagree": 0}, "on_each_pair's_order": {"agree": 1, "disagree": 0}, "mean_difference": -205.0, "mean_absolute_difference_as_percent_of_the_mean_size": 20.7, "mean_absolute_difference_in_changes_between_members_as_percent_of_their_mean_size": 13.8}, "HSE06 against r²SCAN+rVV10": {"on_each_member's_sign": {"agree": 2, "disagree": 0}, "on_each_pair's_order": {"agree": 1, "disagree": 0}, "mean_difference": -206.0, "mean_absolute_difference_as_percent_of_the_mean_size": 20.8, "mean_absolute_difference_in_changes_between_members_as_percent_of_their_mean_size": 13.3}}}, {"quantity": "the film's gap, in eV", "methods_and_checks": ["Single points, in VASP unless another code is named, on r²SCAN+rVV10 structures that the learned potential PET-MAD searched, at 0 K with static nuclei. One-shot HSE06 is HSE06's energy and levels on r²SCAN+rVV10's orbitals, without self-consistency. The crystals' ionisation energies in HSE06, one-shot or self-consistent, against 9 from photoemission on oxides and GaN: 7% off on average (our mark is 10%), and 3 are too large in size; the changes between them are 71% off (mark 50%), and 24 of 27 go the right way. This missed our marks. A search with twice the effort, from another seed, found a lower form, by over 0.02 J/m², in 0 of 40 bare films that keep their phase. The largest gain was 0.00 J/m², or 0% of their mean surface energy. The records give the forms so found, but a film with no such start may have missed as much. One-shot gaps are wider than self-consistent ones by 10% in TiO2, 32% in CeO2, and within 5% of them in our other compounds that had both."], "members": [{"member": "at its crystal's own lattice", "r²SCAN+rVV10": 4.39, "one-shot HSE06": 5.58, "HSE06": 5.47}, {"member": "with its lattice free", "note": "It has left its phase, as it was cut.", "r²SCAN+rVV10": 4.58, "one-shot HSE06": 5.8, "HSE06": 5.7}], "agreement": {"margin": 0.05, "all methods": {"on_each_member's_sign": {"agree": 2, "disagree": 0}, "on_each_pair's_order": {"agree": 1, "disagree": 0}}, "one-shot HSE06 against r²SCAN+rVV10": {"on_each_member's_sign": {"agree": 2, "disagree": 0}, "on_each_pair's_order": {"agree": 1, "disagree": 0}, "mean_difference": 1.21, "mean_absolute_difference_as_percent_of_the_mean_size": 26.9, "mean_absolute_difference_in_changes_between_members_as_percent_of_their_mean_size": 15.8}, "HSE06 against r²SCAN+rVV10": {"on_each_member's_sign": {"agree": 2, "disagree": 0}, "on_each_pair's_order": {"agree": 1, "disagree": 0}, "mean_difference": 1.1, "mean_absolute_difference_as_percent_of_the_mean_size": 24.5, "mean_absolute_difference_in_changes_between_members_as_percent_of_their_mean_size": 21.1}}}]}